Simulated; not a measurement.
{"formula": "ZnBeTe2", "space_group": "Pmn2_1", "property": "Raman spectrum", "method": {"name": "harmonic modes at Γ, from force constants by displacements in r²SCAN+rVV10, and Born charges and Raman tensors by perturbation theory in r²SCAN, with Placzek's formula for a powder's areas at 532 nm and 300 K, off resonance", "program": "The DFT code, with our own scripts for the modes, their symmetries and their areas", "known_error": "In our tests on 40 insulators, half of 110 measured Raman lines were met within 1.4%, and nine in ten within 7%; the line of largest area was the one that is measured strongest in 8 of 10 crystals (whose spectra we took from memory), and no efficiency was set against a measured one."}, "notes": ["Strongest means of largest area. Widths aren't calculated, and a narrow line may stand taller.", "Only a few kinds of bond are examined in naming a mode's motion, so it may also stretch others.", "Polar modes are given at their transverse frequencies, with only the Raman area that is scattered within about 15 cm⁻¹ of those. Their longitudinal and oblique waves scatter at other frequencies, and are left out of the lines, the total and the shares.", "The values leave out spin–orbit coupling.", "The remaining notes are on the crystal's structure and ground state.", "The gap in r²SCAN+rVV10 is typically 20 to 30% too narrow, by our tests.", "With spin–orbit coupling a gap in r²SCAN+rVV10 is usually too narrow, so it needn't be nearer the real one than the gap without."], "caution": "Some of these results are doubtful; see the notes after them.", "values": {"lines_allowed_by_symmetry": 21, "strongest_line_cm-1": 127, "strongest_line_percent_of_area": 37, "strongest_line_efficiency_1e-9_per_cm_per_sr": 500, "total_efficiency_1e-9_per_cm_per_sr": 1400, "lines": [{"frequency_cm-1": 54, "symmetry": "A2", "area_percent_of_strongest": "<1", "kinetic_energy_and_motion": "Te 60%, Zn 40%"}, {"frequency_cm-1": 64, "symmetry": "B1", "area_percent_of_strongest": 25, "kinetic_energy_and_motion": "Te 79%, Zn 17%"}, {"frequency_cm-1": 69, "symmetry": "A1", "area_percent_of_strongest": 7, "kinetic_energy_and_motion": "Te 61%, Zn 38%"}, {"frequency_cm-1": 88, "symmetry": "A2", "area_percent_of_strongest": "<1", "kinetic_energy_and_motion": "Te 93%"}, {"frequency_cm-1": 91, "symmetry": "B2", "area_percent_of_strongest": 12, "kinetic_energy_and_motion": "Te 69%, Zn 29%"}, {"frequency_cm-1": 100, "symmetry": "A1", "area_percent_of_strongest": 14, "kinetic_energy_and_motion": "Te 82%"}, {"frequency_cm-1": 126, "symmetry": "B2", "area_percent_of_strongest": "<1", "kinetic_energy_and_motion": "Te 86%"}, {"frequency_cm-1": 127, "symmetry": "A1", "area_percent_of_strongest": 100, "kinetic_energy_and_motion": "Te 94%"}, {"frequency_cm-1": 153, "symmetry": "B2", "area_percent_of_strongest": "<1", "kinetic_energy_and_motion": "Te 100%"}, {"frequency_cm-1": 182, "symmetry": "A1", "area_percent_of_strongest": 4, "kinetic_energy_and_motion": "Zn 63%, Te 37%"}, {"frequency_cm-1": 185, "symmetry": "B2", "area_percent_of_strongest": "<1", "kinetic_energy_and_motion": "Zn 68%, Te 32%"}, {"frequency_cm-1": 186, "symmetry": "A2", "area_percent_of_strongest": "<1", "kinetic_energy_and_motion": "Zn 58%, Te 42%"}, {"frequency_cm-1": 187, "symmetry": "B1", "area_percent_of_strongest": 1, "kinetic_energy_and_motion": "Zn 63%, Te 37%"}, {"frequency_cm-1": 194, "symmetry": "A1", "area_percent_of_strongest": 3, "kinetic_energy_and_motion": "Zn 60%, Te 40%"}, {"frequency_cm-1": 196, "symmetry": "B2", "area_percent_of_strongest": 3, "kinetic_energy_and_motion": "Zn 69%, Te 31%"}, {"frequency_cm-1": 387, "symmetry": "A2", "area_percent_of_strongest": 2, "kinetic_energy_and_motion": "Be 95%; stretches Be–Te"}, {"frequency_cm-1": 415, "symmetry": "B1", "area_percent_of_strongest": 30, "kinetic_energy_and_motion": "Be 94%; stretches Be–Te"}, {"frequency_cm-1": 423, "symmetry": "A1", "area_percent_of_strongest": 15, "kinetic_energy_and_motion": "Be 95%; stretches Be–Te"}, {"frequency_cm-1": 446, "symmetry": "B2", "area_percent_of_strongest": 27, "kinetic_energy_and_motion": "Be 96%; stretches Be–Te"}, {"frequency_cm-1": 451, "symmetry": "A1", "area_percent_of_strongest": 18, "kinetic_energy_and_motion": "Be 96%; stretches Be–Te"}, {"frequency_cm-1": 486, "symmetry": "B2", "area_percent_of_strongest": 8, "kinetic_energy_and_motion": "Be 99%; stretches Be–Te"}], "optical_modes_by_where_symmetry_allows_them": {"Raman": "4A2", "Raman and infrared": "7A1 + 3B1 + 7B2"}, "mean_electronic_permittivity": 7.38}, "structure": {"cell": {"a": 4.134, "b": 8.298, "c": 5.859}, "sites": [["Zn", "2a", 0, 0.1342, 0], ["Be", "2a", 0, 0.6169, 0.0014], ["Te", "2a", 0, 0.3887, 0.2672], ["Te", "2a", 0, 0.8625, 0.229]], "relaxed_in": "r²SCAN+rVV10", "starting_structure": "a calculated one from the Alexandria database"}, "ground_state": {"method": "r²SCAN+rVV10", "program": "dft", "energy_above_hull_meV_per_atom": 13, "magnetic_order": "none"}, "notes_on_the_results": {"notes": ["In the vibration at 127 cm⁻¹, with the largest move of an atom taken as 0.1 Å, the first-order changes of length include +0.03 to +0.05 Å for Be–Te (2.44 to 2.48 Å long, and changing most at 2.45) and −0.05 to −0.04 Å for Zn–Te (2.61 to 2.63 Å long, and changing most at 2.61).", "For the three strongest lines, the sites with at least 15% of the kinetic energy are: Te2 (62%) and Te1 (32%) in the A1 line at 127 cm⁻¹; Be (94%) in the B1 line at 415 cm⁻¹; Be (96%) in the B2 line at 446 cm⁻¹. An element's sites are numbered in the structure's order.", "With a least direct gap of only 2.20 eV in r²SCAN+rVV10, the Raman strengths are rough, and in our test a gap of 1.2 eV gave ZnO the wrong strongest line. They grow fast as a gap narrows, so any error in the gap shows in them, and a laser of 2.33 eV that is near the real gap, or above it, gives other strengths, by resonance.", "A separate calculation of its harmonic spectrum, by frozen waves, found no imaginary mode at its own wavevectors."]}, "run_times": {"this_property": ["r²SCAN+rVV10 finite-difference Γ-point phonons with their ground state (8 atoms, 80 k-points): 52 s on 16 vCPUs (AMD EPYC).", "r²SCAN DFPT permittivity and Born charges with their ground state (8 atoms, 80 k-points, 350-point k-mesh for the density and further k-points of its own for the field's response): 47 s on 16 vCPUs (AMD EPYC).", "r²SCAN DFPT Raman tensors and χ⁽²⁾ with their ground state (8 atoms, 72 k-points, 528-point k-mesh for the density and further k-points of its own for the field's response): 4.6 min on 16 vCPUs (AMD EPYC).", "Together these used 1.7 vCPU-hours."]}}